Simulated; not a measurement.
{"formula": "Zr2AuAl", "space_group": "I4/mmm", "property": "relaxed structure and formation energy", "method": {"name": "r²SCAN", "program": "our DFT code", "known_error": "On alloys and other crystals with few anions or none in our tests, it missed measured formation enthalpies by 0.05 eV per atom and volumes by 1.5% on average. Its competing phases and elements may have used any of our builds. Put on one zero, their energies agreed within 0.13 meV per atom in nine of ten, but about one magnetic run in fifty ended in another state."}, "notes": ["A learned potential took the relaxation's first steps, and DFT finished it. No distortion of lower symmetry was looked for, except any that an order of spins or orbitals brings, so the crystal may be unstable against one.", "The values with spin–orbit coupling rest on a further run, with no atom moved. All the others leave it out. In our tests on six compounds, our DFT code and VASP differed by 0.01 eV per atom on average in the coupling's effect on the formation energy.", "The hull is built from a list of measured and predicted phases of these elements, in the same method. Most of those were relaxed by a learned potential and then loosely by DFT, which in a few left the potential's cell as it was.", "In our tests the cohesive energies of 22 transition metals missed by 0.4 eV per atom on average, and a compound carries its elements' errors in proportion.", "The states at the Fermi level are averaged over about 0.1 eV.", "The formation energy is relative to ω-Zr (lower in r²SCAN than its usual form), fcc Au and fcc Al.", "Our list of phases has no other structure of this formula, so none was compared."], "values": {"formation_energy_eV_per_atom": -0.508, "energy_above_hull_meV_per_atom": 80, "cohesive_energy_eV_per_atom": 5.11, "band_gap_eV": 0.0, "states_at_fermi_level_per_eV_per_atom": 0.9, "unenhanced_sommerfeld_coefficient_mJ_per_K2_per_mol_of_atoms": 2.13, "density_g_per_cm3": 8.77, "volume_Å3_per_atom": 19.25, "magnetic_order": "none", "formation_energy_with_spin_orbit_eV_per_atom": -0.533, "band_gap_with_spin_orbit_eV": 0.0, "states_at_fermi_level_with_spin_orbit_per_eV_per_atom": 0.87, "dimensions_of_bonding": 3, "is_polar": false, "nearest_neighbours_Å": {"Zr–Al": 3.0, "Zr–Au": 3.0}, "neighbours": {"Zr": "4 Au at 3.00 Å, 4 Al at 3.00 Å and 4 Zr at 3.03 Å [cuboctahedron]", "Au": "8 Zr at 3.00 Å and 4 Al at 3.03 Å [cuboctahedron]", "Al": "8 Zr at 3.00 Å and 4 Au at 3.03 Å [cuboctahedron]"}, "lowest_mixture_of_other_formulas": [{"formula": "Zr4AuAl2", "space_group": "Cmmm", "share_of_atoms": 0.5, "formation_energy_eV_per_atom": -0.539, "structure_is_from": "our own calculations"}, {"formula": "ZrAu", "space_group": "P4/nmm", "share_of_atoms": 0.286, "formation_energy_eV_per_atom": -0.599, "structure_is_by_analogy": true}, {"formula": "Zr2AuAl3", "space_group": "R-3m", "share_of_atoms": 0.214, "formation_energy_eV_per_atom": -0.683, "structure_is_by_analogy": true}], "energy_above_that_mixture_meV_per_atom": 80}, "structure": {"cell": {"a": 4.283, "c": 8.393}, "sites": [["Zr", "4d", 0, 0.5, 0.25], ["Au", "2a", 0, 0, 0], ["Al", "2b", 0, 0, 0.5]], "relaxed_in": "r²SCAN", "before_relaxation": {"source": "a calculated one from the Alexandria database", "space_group": "I4/mmm", "cell": {"a": 4.3, "c": 8.443}, "sites": [["Zr", "4d", 0, 0.5, 0.25], ["Au", "2a", 0, 0, 0], ["Al", "2b", 0, 0, 0.5]]}}, "notes_on_the_results": {"notes": ["No lower state came from starting with parallel or opposed spins. The first, coarse run had moments, which died in the relaxation."]}, "run_times": {"relaxation_and_ground_state": ["The learned potential PET-MAD, first guess at the structure, which DFT may not use (4 atoms): 13 s on 4 vCPUs (Intel Xeon).", "Our DFT code, r²SCAN single point, 15 runs: from 4 s (4 atoms, 432 k-points, light settings) to 21 s (8 atoms, 216 k-points, spin-polarised, light settings) on 4 vCPUs (Intel Xeon), summing to 3.4 min.", "Our DFT code, r²SCAN relaxation, 2 runs (4 atoms, 600 k-points, spin-polarised): 25 s (6 steps) and 25 s (5 steps) on 4 vCPUs (Intel Xeon).", "Our DFT code, r²SCAN relaxation (4 atoms, 3,200 k-points, 6 steps): 15 s on 16 vCPUs (Intel Xeon).", "Our DFT code, r²SCAN single point with band energies (4 atoms, 600 k-points, bands at 307 k-points): 14 s on 4 vCPUs (Intel Xeon).", "Our DFT code, r²SCAN single point with density of states (4 atoms, 2,025 k-points): 17 s on 4 vCPUs (Intel Xeon).", "Our DFT code, r²SCAN+SOC single point with density of states (4 atoms, 2,025 k-points): 10 s on 16 vCPUs (AMD EPYC).", "Together these used 27 vCPU-minutes."]}}